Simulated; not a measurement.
{"formula": "TlFeMo2O8", "space_group": "P-3m1", "property": "effective masses", "method": {"name": "r²SCAN+U without spin–orbit coupling or phonons, as the bare bands' conductivity masses, averaged over each edge's carriers at 300 K", "program": "The DFT code and BoltzTraP2 26.3.1"}, "notes": ["A carrier's mass is the harmonic mean over directions.", "The distance to the next band is the least at one k-point, among the states within 0.1 eV of the edge.", "The masses are averaged over magnetic domains.", "Spin–orbit coupling on its heavy atoms can change the masses markedly.", "The moments are held in their order, which a real crystal may have lost at 300 K. Another order, even of nearly the same energy, can halve or double a heavy mass.", "These masses can depend strongly on the U, and with the same U two codes differed by a quarter in one of our tests. Real carriers in such a crystal may hop as small polarons, which are left out.", "The remaining notes are on the crystal's structure and ground state.", "In our tests on oxides, the gap in r²SCAN with a U missed measured ones by 0.5 eV on average, and was about as often too wide as too narrow.", "r²SCAN+U can choose the wrong magnetic order, or give one to a crystal that really has none."], "caution": "Some of these results are doubtful; see the notes after them.", "values": {"electron_mass_mₑ": 3.2, "electron_masses_by_direction_mₑ": {"in the ab plane": 2.2, "along c": 43}, "electron_density_of_states_mass_mₑ": 6.1, "effective_density_of_conduction_states_at_300_K_per_cm3": 3.8e+20, "distance_to_the_next_conduction_band_of_its_spin_eV": 0.09, "hole_mass_mₑ": 3.8, "hole_masses_by_direction_mₑ": {"in the ab plane": 7.5, "along c": 1.9}, "hole_density_of_states_mass_mₑ": 8.1, "effective_density_of_valence_states_at_300_K_per_cm3": 5.8e+20, "distance_to_the_next_valence_band_of_its_spin_eV": 0.0}, "structure": {"cell": {"a": 5.708, "c": 7.345}, "sites": [["Tl", "1a", 0, 0, 0], ["Fe", "1b", 0, 0, 0.5], ["Mo", "2d", "1/3", "2/3", 0.2627], ["O", "2d", "1/3", "2/3", 0.0281], ["O", "6i", 0.1623, 0.8377, 0.3387]], "relaxed_in": "r²SCAN+U (U = 2.5 eV on Fe and 2.7 eV on Mo)", "starting_structure": "a calculated one from the Open Quantum Materials Database"}, "ground_state": {"method": "r²SCAN+U", "program": "dft", "energy_above_hull_meV_per_atom": 8, "magnetic_order": "antiferromagnetic", "kind_of_order_is_decided_in_this_method": false}, "notes_on_the_results": {"notes": ["The magnetic cell is twice as large as the crystal's primitive cell. That folds the bands, so the next band can be the same one, brought from another wavevector.", "The remaining notes are on the crystal's structure and ground state.", "The crystal lies 8 meV per atom above another structure of this formula, one from the Materials Project in space group Pnma.", "The magnetic order is undecided, since the lowest states are too close to rank with confidence.", "The gap depends on the order: in r²SCAN+U and on the same k-points, another state, with a net moment of 5.0 μB per formula unit, has a gap that is 0.23 eV narrower."], "on_the_method": {"known_error": "We have no test on magnets or on bands as narrow as its electrons' and holes', whose masses depend strongly on the functional and the U, and whose real carriers often hop as small polarons."}}, "run_times": {"this_property": ["r²SCAN+U single point with band energies, 5 runs (24 atoms, 144 k-points, spin-polarised): from 64 s (bands at 40 k-points) to 3.2 min (bands at 320 k-points) on 16 vCPUs (Intel Xeon), summing to 11 min.", "BoltzTraP2, band interpolation and Boltzmann transport (24 atoms, 26 bands, 550 irreducible k-points): 10 s on 4 vCPUs (AMD EPYC).", "Together these used 3.0 vCPU-hours."]}}